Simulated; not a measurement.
{"formula": "ZrVO4", "space_group": "I4_1/a", "property": "surface energy and band edges", "of": {"face": "(1 0 1)", "termination": "O, with V at 0.42 Å, O at 0.88 Å and O at 1.26 Å beneath it as cut"}, "method": {"name": "r²SCAN+U (U = 1 eV on V) on a slab", "program": "dft"}, "notes": ["The cut breaks 7.0 V–O (1.81 Å) and 7.0 Zr–O (2.14 Å) bonds per nm², for the two new faces together.", "In the slab's middle, the orbitals that have a U started from the crystal's own filling. Near its faces they went on from a thinner slab's, which had started from that too. The free atoms were slightly shaken. The outer ions' other fillings weren't searched, and one may lie lower.", "The slab is bare and stoichiometric. A learned potential (PET-OMat) chose its cut and starting positions, from which r²SCAN+U relaxed it, with its middle held.", "The remaining notes are on the crystal's structure and ground state.", "r²SCAN+U can choose the wrong magnetic order, or give one to a crystal that really has none.", "A U can give moments to a compound with one d electron that really has none, as it does the metal SrVO₃, and VO₂, whose ions really pair."], "caution": "Some of these results are doubtful; see the notes after them.", "structure": {"origin_choice": 2, "cell": {"a": 4.93, "c": 10.532}, "sites": [["Zr", "4a", 0, 0.25, 0.125], ["V", "4b", 0, 0.25, 0.625], ["O", "16f", 0.1773, 0.0194, 0.2927]], "relaxed_in": "r²SCAN+U (U = 1 eV on V)", "starting_structure": "a calculated one from the Alexandria database", "slab": {"atoms": 60, "thickness_A": 22.3, "surface_cell": {"a": 4.93, "b": 6.32, "gamma": 113.0}}}, "values": {"surface_energy_J_per_m2": null, "ionisation_energy_eV": null, "electron_affinity_eV": null}, "ground_state": {"method": "r²SCAN+U", "program": "dft", "energy_above_hull_meV_per_atom": 29, "magnetic_order": "ferromagnetic", "kind_of_order_is_decided_in_this_method": false}, "notes_on_the_results": {"notes": ["The slab, or the cell that it's set against, may not have kept the crystal's state of spins and orbitals. So its figures are unreliable, and none is given as a value.", "The remaining notes are on the crystal's structure and ground state.", "Another structure of this formula, one from Alexandria in space group P2/c, lies 23 meV per atom below the crystal.", "The magnetic order is undecided, since the lowest states are too close to rank with confidence.", "The gap depends on the order: in r²SCAN+U and on the same k-points, another state, with opposed spins and no net moment, has a gap that is 0.26 eV wider."], "on_the_method": {"known_error": "None applies, since it gives no value."}}, "run_times": {"this_property": ["The learned potential PET-OMat, first guess at the structure, which DFT may not use (12 atoms): 10 s on 4 vCPUs (AMD EPYC).", "The learned potential PET-OMat, screening and relaxations of candidate slabs, 4 runs (at most 96 atoms): from 40 s (1 face) to 5.3 min (12 faces) on 16 vCPUs, summing to 11 min.", "r²SCAN+U relaxation in a fixed cell, 11 runs (spin-polarised): from 35 s (12 atoms, 240 k-points, 5 steps) to 8.2 min (60 atoms, 20 k-points, cell with vacuum, 8 steps) on 16 vCPUs, summing to 31 min.", "r²SCAN+U single point, 3 runs (12 atoms, spin-polarised): from 53 s (240 k-points) to 70 s (252 k-points) on 4 vCPUs (Intel Xeon), summing to 3.1 min.", "r²SCAN+U single point, 11 runs (spin-polarised, cell with vacuum): from 15 s (24 atoms, 16 k-points) to 1.8 min (72 atoms, 25 k-points) on 16 vCPUs, summing to 12 min.", "r²SCAN+U single point with band energies, 4 runs (spin-polarised, cell with vacuum): from 1.7 min (60 atoms, 30 k-points, bands at 29 k-points) to 7.4 min (72 atoms, 25 k-points, bands at 20 k-points) on 16 vCPUs, summing to 17 min.", "r²SCAN+U single point with band energies, 2 runs (12 atoms, bands at 1 k-point, spin-polarised): 15 s (75 k-points) and 17 s (147 k-points) on 4 vCPUs (Intel Xeon).", "HSE06 single point (12 atoms, 75 k-points, spin-polarised): 16 s on 16 vCPUs (Intel Xeon).", "HSE06 single point, 3 runs (spin-polarised, cell with vacuum): from 7.5 min (24 atoms, 16 k-points) to 2.3 h (48 atoms, 9 k-points) on 16 vCPUs, summing to 3.0 h.", "Together these used 68 vCPU-hours.", "These runs were for 4 cuts of its faces together."]}}